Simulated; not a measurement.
{"formula": "ScIr5Ga4", "space_group": "P4/mmm", "property": "orbital make-up of the electronic states", "method": {"name": "r²SCAN, with Löwdin's projections of the states", "program": "our DFT code", "known_error": "In our tests on 61 crystals, our DFT code and VASP agreed within 0.05 eV on a centre and 1 point on a share nine times in ten, but another choice of orbitals often changes a share by 10 to 60% of itself, and typically moves a centre by 0.1 eV, or by 0.3 for an early metal's d and 0.7 for a metal's p."}, "notes": ["Our DFT code projects the states on free atoms' orbitals, made orthogonal by Löwdin's method, and our own script averages over energy, so counts and shares are approximate.", "A shell's centre is the mean energy of the middle 80% of its filled states, over all its element's atoms, and its marks are the means around their 10% and 90% points. Its count includes its share of the bonds, so a formally empty shell has one too.", "Energies are from the Fermi level, and states are counted down to −12 eV, or −17 for Sc 3d, Ga 4s and Ga 4p. A shell may have gaps between its marks, so its centre is a mean and needn't be a level. Weight in a distant band can pull a mark far out, and the centre too.", "Densities of states are of both spins, and are converged to about 5%, except beside narrow peaks and in dips. Those at the Fermi level are averaged over about 0.1 eV, so beside a steep edge they take in its tail.", "The rest of the states lies in shells that aren't named, such as most elements' outer s, or in no orbital, as between the atoms. Most metals' empty p shells aren't projected on, so their neighbours' counts and shares take in part of that weight.", "The d shell of Sc is wide enough to take in part of the neighbours' states, so its weight in the filled states and at the Fermi level can be too high.", "These states are calculated without spin–orbit coupling, which would split Ir 5d."], "values": {"filled_shells": {"Sc 3d": {"electrons_per_atom": 1.8, "centre_eV": -2.35, "lower_mark_eV": -4.5, "upper_mark_eV": -0.4}, "Ir 5d": {"electrons_per_atom": 8.1, "centre_eV": -3.13, "lower_mark_eV": -5.8, "upper_mark_eV": -1.3}, "Ga 4s": {"electrons_per_atom": 1.0, "centre_eV": -8.37, "lower_mark_eV": -11.0, "upper_mark_eV": -4.4}, "Ga 4p": {"electrons_per_atom": 2.2, "centre_eV": -5.16, "lower_mark_eV": -9.4, "upper_mark_eV": -1.7}}, "states_at_the_fermi_level_per_eV_per_atom": 0.25, "mean_states_per_eV_per_atom_in_ranges_from_the_fermi_level": {"−1.5 to 0 eV": 0.5, "−0.3 to 0 eV": 0.33, "0 to 0.3 eV": 0.21, "0 to 1.5 eV": 0.36}, "shares_at_the_fermi_level_percent": {"Ir 5d": 57, "Ga 4p": 13, "Sc 3d": 13, "Ga 4s": 5, "the rest": 12}, "states_at_the_fermi_level_per_eV_per_atom_of_its_element": {"Sc 3d": 0.32, "Ir 5d": 0.28, "Ga 4s": 0.029, "Ga 4p": 0.082}}, "structure": {"cell": {"a": 2.996, "c": 16.059}, "sites": [["Sc", "1a", 0, 0, 0], ["Ir", "1d", 0.5, 0.5, 0.5], ["Ir", "2h", 0.5, 0.5, 0.1189], ["Ir", "2h", 0.5, 0.5, 0.3111], ["Ga", "2g", 0, 0, 0.2088], ["Ga", "2g", 0, 0, 0.4035]], "relaxed_in": "r²SCAN", "starting_structure": "a calculated one from the Alexandria database"}, "ground_state": {"method": "r²SCAN", "program": "our DFT code", "energy_above_hull_meV_per_atom": 39, "magnetic_order": "none"}, "notes_on_the_results": {"notes": ["Within 1.5 eV of the Fermi level the density of states, per eV and atom and averaged over about 0.1 eV, is highest (1.00) at −1.35 eV. Within 1.5 eV of the Fermi level it is lowest (0.17) at +0.45 eV."]}, "run_times": {"this_property": ["Our DFT code, r²SCAN single point with density of states (10 atoms, 432 k-points, 1,936-point k-mesh for the density of states): 18 s on 16 vCPUs (AMD EPYC)."]}}